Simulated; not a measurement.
{"formula": "Nb2V2W3", "space_group": "C2/m", "property": "Bader charges", "method": {"name": "r²SCAN, with Bader's analysis of the density", "program": "our DFT code", "known_error": "In our tests on over 100 crystals, our DFT code's and VASP's mean charges of an element differed by 0.01 e in the median, and by about 0.3 e at most, in perchlorates, where our DFT code's match a calculation with all the electrons."}, "notes": ["Sites are numbered by element in the order of the structure's list, and are given only where an element's atoms differ by 0.05 e or more.", "A Bader charge is not an oxidation state: in a salt it's usually smaller, and in an alloy it also counts how the atoms share the space.", "Our own script averages the atoms' charges, and gives any maximum of the density on a bond between two like atoms of a non-metal or metalloid to those atoms.", "Electrons between the atoms, as in an electride, count as an atom's unless the density has a maximum there.", "The values leave out spin–orbit coupling."], "values": {"mean_charges_e": {"Nb": 0.51, "V": 0.56, "W": -0.71}, "charges_of_unlike_sites_e": {"W1": -0.91, "W2": -0.61}, "mean_basin_volumes_Å3": {"Nb": 14.8, "V": 11.8, "W": 19.0}}, "structure": {"cell": {"a": 10.005, "b": 3.16, "c": 7.05, "beta": 98.65}, "sites": [["Nb", "4i", 0.427, 0, 0.2815], ["V", "4i", 0.2911, 0, 0.8614], ["W", "2a", 0, 0, 0], ["W", "4i", 0.1478, 0, 0.4265]], "relaxed_in": "r²SCAN", "starting_structure": "a calculated one from the Alexandria database"}, "ground_state": {"method": "r²SCAN", "program": "our DFT code", "energy_above_hull_meV_per_atom": 68, "magnetic_order": "none"}, "run_times": {"this_property": ["Our DFT code, r²SCAN single point with Bader charges (7 atoms, 960 k-points): 16 s on 16 vCPUs (AMD EPYC)."]}}